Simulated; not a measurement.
{"formula": "CaLa2As3", "space_group": "P-3m1", "property": "orbital make-up of the electronic states", "method": {"name": "r²SCAN+rVV10, with Löwdin's projections of the states", "program": "our DFT code", "known_error": "In our tests on 61 crystals, our DFT code and VASP agreed within 0.05 eV on a centre and 1 point on a share nine times in ten, but another choice of orbitals often changes a share by 10 to 60% of itself, and typically moves a centre by 0.1 eV, or by 0.3 for an early metal's d and 0.7 for a metal's p."}, "notes": ["Our DFT code projects the states on free atoms' orbitals, made orthogonal by Löwdin's method, and our own script averages over energy, so counts and shares are approximate.", "A shell's centre is the mean energy of the middle 80% of its filled states, over all its element's atoms, and its marks are the means around their 10% and 90% points. Its count includes its share of the bonds, so a formally empty shell has one too.", "Energies are from the Fermi level, and states are counted down to −12 eV, or −17 for La 5d, As 4s and As 4p. A shell may have gaps between its marks, so its centre is a mean and needn't be a level. Weight in a distant band can pull a mark far out, and the centre too.", "Densities of states are of both spins, and are converged to about 5%, except beside narrow peaks and in dips. Those at the Fermi level are averaged over about 0.1 eV, so beside a steep edge they take in its tail.", "The rest of the states lies in shells that aren't named, such as most elements' outer s, or in no orbital, as between the atoms. Most metals' empty p shells aren't projected on, so their neighbours' counts and shares take in part of that weight.", "The empty d shell of Ca is projected on for the shares, and not for the counts.", "The d shells of Ca and La are wide enough to take in part of the neighbours' states, so their weight in the filled states and at the Fermi level can be too high.", "The f shell of La is empty in the free atom, so its count is mixed in from other states, and its weight in the filled states and at the Fermi level depends much on the projection."], "values": {"filled_shells": {"La 5d": {"electrons_per_atom": 2.0, "centre_eV": null, "lower_mark_eV": null, "upper_mark_eV": -0.4}, "La 4f": {"electrons_per_atom": 0.2, "centre_eV": -0.71, "lower_mark_eV": -4.1, "upper_mark_eV": -0.1}, "As 4s": {"electrons_per_atom": 1.6, "centre_eV": -9.14, "lower_mark_eV": -9.8, "upper_mark_eV": -8.8}, "As 4p": {"electrons_per_atom": 4.1, "centre_eV": -1.06, "lower_mark_eV": -2.2, "upper_mark_eV": -0.2}}, "states_at_the_fermi_level_per_eV_per_atom": 0.9, "mean_states_per_eV_per_atom_in_ranges_from_the_fermi_level": {"−1.5 to 0 eV": 1.35, "−0.3 to 0 eV": 1.17, "0 to 0.3 eV": 0.46, "0 to 1.5 eV": 0.14}, "shares_at_the_fermi_level_percent": {"As 4p": 76, "La 5d": 8, "La 4f": 7, "Ca 3d": 6, "the rest": 3}, "states_at_the_fermi_level_per_eV_per_atom_of_its_element": {"Ca 3d": 0.34, "La 5d": 0.22, "La 4f": 0.18, "As 4s": 0.004, "As 4p": 1.36}}, "structure": {"cell": {"a": 4.351, "c": 10.478}, "sites": [["Ca", "1a", 0, 0, 0], ["La", "2d", "1/3", "2/3", 0.3255], ["As", "1b", 0, 0, 0.5], ["As", "2d", "1/3", "2/3", 0.8345]], "relaxed_in": "r²SCAN+rVV10", "starting_structure": "a calculated one from the Alexandria database"}, "ground_state": {"method": "r²SCAN+rVV10", "program": "our DFT code", "energy_above_hull_meV_per_atom": 114, "magnetic_order": "none"}, "notes_on_the_results": {"notes": ["Part of La 5d lies far down, among the s bands, which pull its lower mark down to −8.4 eV, and can pull its centre too, which comes out at −1.85 eV, so neither is given as a value.", "Within 1.5 eV of the Fermi level the density of states, per eV and atom and averaged over about 0.1 eV, is highest (2.28) at −1.15 eV. It stays above half of that from −1.33 to −0.93 eV. Unaveraged, it is under 0.002, as in a gap or a very light band, from about +0.59 to +1.04 eV."]}, "run_times": {"this_property": ["Our DFT code, r²SCAN+rVV10 single point with density of states, 2 runs (6 atoms, 400 k-points, 2,023-point k-mesh for the density of states): 9 to 10 s each on 16 vCPUs (AMD EPYC).", "Of these, the runs added for the analysis of the shells (methods run: r²SCAN+rVV10) used 2.4 vCPU-minutes.", "Of these, the runs added for the analysis of the Fermi level (methods run: r²SCAN+rVV10) used 2.7 vCPU-minutes.", "A calculation may also rest on runs that weren't added for it."]}}